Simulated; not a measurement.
{"formula": "La2Ir3PtAs4", "space_group": "P-4m2", "property": "Mössbauer parameters", "of": {"nucleus": "193Ir"}, "method": {"name": "r²SCAN", "program": "dft", "known_error": "These runs use the DFT code's usual PAW data, as the ground state did."}, "notes": ["The hyperfine field rests on the calculated magnetic order, leaves out its orbital and dipolar parts, which can be as large, and isn't given as a value. It has hardly been tested at this nucleus, and may be several times off.", "Spin–orbit coupling is left out, which can move the gradients at and beside Ir and Pt. In our tests it moved some heavy elements' by next to nothing, and Bi's in Bi₂Se₃ by over half.", "The gradients are those of the magnetic state, whose order, uneven filling of the orbitals or slight distortion can give a site a gradient or an asymmetry that the structure's symmetry forbids.", "The gradient at Ir depends on how its open d shell is filled, which spin–orbit coupling, left out here, can change. In our tests on four salts of Fe with nearly degenerate d orbitals, the splittings were mostly 1.6 to 3 times too large.", "The remaining notes are on the crystal's structure and ground state.", "The magnetic orders were compared without spin–orbit coupling, which is strong on Ir, and can change which is lowest."], "caution": "The crystal's structure or ground state is in some doubt; see the notes after the results.", "structure": {"cell": {"a": 4.389, "c": 9.867}, "sites": [["La", "2g", 0, 0.5, 0.2542], ["Ir", "1a", 0, 0, 0], ["Ir", "2g", 0, 0.5, 0.6131], ["Pt", "1b", 0.5, 0.5, 0], ["As", "1c", 0.5, 0.5, 0.5], ["As", "1d", 0, 0, 0.5], ["As", "2g", 0, 0.5, 0.8618]], "relaxed_in": "r²SCAN", "starting_structure": "a calculated one from the Alexandria database"}, "values": {"sites": {"Ir1": {"isomer_shift_mm_per_s": -1.14, "quadrupole_splitting_mm_per_s": -3.43, "Vzz_1e21_V_per_m2": -22.2, "asymmetry": 0, "Vzz_axis": "along c", "contact_hyperfine_field_T": null}, "Ir2": {"isomer_shift_mm_per_s": 0.13, "quadrupole_splitting_mm_per_s": -0.88, "Vzz_1e21_V_per_m2": -5.72, "asymmetry": 0.03, "Vzz_axis": "along c (towards a neighbouring As)", "contact_hyperfine_field_T": null}}, "mean_isomer_shift_mm_per_s": -0.29}, "ground_state": {"method": "r²SCAN", "program": "dft", "energy_above_hull_meV_per_atom": 60, "magnetic_order": "antiferromagnetic"}, "notes_on_the_results": {"notes": ["The parameters are for atoms at rest. Velocities are for the γ ray of 73 keV. The splitting has the sign of eQVzz, for the ground level's tabulated quadrupole moment Q of +751 mb (Stone, IAEA, INDC(NDS)-0833, 2021). A site's number counts its element's sites in the structure's order.", "At Ir1 the calculation gives a contact hyperfine field of size 2.9 T.", "At Ir2 the calculation gives a contact hyperfine field of zero.", "By Löwdin's projections in the DFT code, Ir1's d orbitals hold 8.10 electrons, and dxy + dx²−y² − (dxz + dyz)/2 − dz² is −0.18, with z along the axis of Vzz; Ir2's d orbitals hold 8.08 electrons, and dxy + dx²−y² − (dxz + dyz)/2 − dz² is −0.14, with z along the axis of Vzz. These counts move charge from anions to cations, so they compare only between sites with like neighbours, and to about 0.03 electron. A positive imbalance makes Vzz more positive, but uneven p orbitals, which aren't counted, often outweigh it.", "The isomer shift is against Ir metal, from the density at the nucleus by a straight line that is fitted to the measured shifts of 7 sites. So few sites make the known error itself unsure, and five of them are complex ions, which we calculated in salts of our own choice.", "The remaining notes are on the crystal's structure and ground state.", "DFT often gives a metal weak moments that the real one lacks, so this one's may not be real.", "Spin–orbit coupling takes the ground state's largest spin moment from 0.39 to 0.24 μB."]}, "run_times": {"this_property": ["r²SCAN single point with electric field gradients (20 atoms, 500 k-points, spin-polarised): 5.5 min on 16 vCPUs (Intel Xeon).", "r²SCAN single point with electric field gradients on a coarser k-mesh as a check (20 atoms, 256 k-points, spin-polarised): 4.6 min on 4 vCPUs (Intel Xeon).", "r²SCAN single point (20 atoms, 256 k-points, spin-polarised): 80 s on 16 vCPUs (AMD EPYC).", "Together these used 2.1 vCPU-hours."]}}